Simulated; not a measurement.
{"formula": "C10H16N2S2", "space_group": "C2/c", "property": "band gap under pressure", "method": {"name": "r²SCAN+rVV10, from cells of slightly less and more volume with the shape and atoms relaxed, at 0 K", "program": "dft", "known_error": "In our tests of r²SCAN on nine mostly stiff crystals without moments, the gap's dE/d ln V was on average 1.0 eV from the measured one and its dE/dP 7 meV per GPa, though a soft crystal's error per GPa can be many times that."}, "notes": ["Its molecules, chains or layers are only weakly bound to one another, so the modulus, and any slope per GPa, is rough.", "The remaining notes are on the crystal's structure and ground state.", "In a crystal of molecules, the gap in r²SCAN+rVV10 was typically 35 to 45% narrower than by G₀W₀ in our tests."], "caution": "Some of these results are doubtful; see the notes after them.", "structure": {"cell": {"a": 20.591, "b": 5.539, "c": 10.918, "beta": 122.15}, "sites": [["C", "8f", 0.0394, 0.2338, 0.3207], ["C", "8f", 0.0549, 0.4548, 0.4182], ["C", "8f", 0.1036, 0.2328, 0.2918], ["C", "8f", 0.1326, 0.4465, 0.9547], ["C", "8f", 0.2215, 0.4678, 0.3703], ["H", "8f", 0.0105, 0.4076, 0.863], ["H", "8f", 0.0433, 0.0668, 0.3782], ["H", "8f", 0.0559, 0.4029, 0.5154], ["H", "8f", 0.1309, 0.2556, 0.9284], ["H", "8f", 0.1781, 0.471, 0.0684], ["H", "8f", 0.2156, 0.3583, 0.8179], ["H", "8f", 0.2331, 0.326, 0.3154], ["H", "8f", 0.2314, 0.0185, 0.5167], ["N", "8f", 0.1516, 0.4124, 0.365], ["S", "8f", 0.1123, 0.0319, 0.1872]], "relaxed_in": "r²SCAN+rVV10", "starting_structure": "a measured one from the Crystallography Open Database"}, "values": {"gap_slope_with_pressure_meV_per_GPa": -25.2, "gap_slope_with_log_volume_eV": 0.35, "least_direct_gap_slope_with_log_volume_eV": 0.53, "hydrostatic_bulk_modulus_GPa": 13.8}, "ground_state": {"method": "r²SCAN+rVV10", "program": "dft", "energy_above_hull_meV_per_atom": 121, "band_gap_eV": 3.16, "magnetic_order": "none"}, "notes_on_the_results": {"notes": ["With 2% less and more volume (steps of 0.02 in ln V), and the shape and atoms relaxed, the pressure changes by +0.30 and −0.25 GPa, which is a bulk modulus of 13.8 GPa. Each 1% of volume changes a by 0.16%, b by 0.46% and c by 0.39%, and the angles too.", "The r²SCAN+rVV10 gap changes by −6 meV when squeezed and by +7 meV when stretched, so dE/d ln V is 0.35 eV and dE/dP is −25.2 meV per GPa.", "The least direct gap changes by −12 meV when squeezed and by +9 meV when stretched, so its dE/d ln V is 0.53 eV and its dE/dP is −38.7 meV per GPa.", "A slope of under 1 eV in the volume is within the method's error, so even its sign is unsure.", "The remaining notes are on the crystal's structure and ground state.", "Its volume ends 6% smaller than in the measured structure from which it began. The calculation leaves out thermal and zero-point expansion."]}, "run_times": {"this_property": ["r²SCAN+rVV10 relaxation in a fixed cell, 9 runs (60 atoms, 96 k-points): from 10 s (1 step) to 72 s (4 steps) on 16 vCPUs, summing to 4.3 min.", "r²SCAN+rVV10 single point with band energies, 3 runs (60 atoms, 24 k-points): from 15 s (bands at 33 k-points) to 17 s (bands at 31 k-points) on 16 vCPUs (Intel Xeon), summing to 49 s.", "Together these used 82 vCPU-minutes."]}}